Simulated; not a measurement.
{"formula": "Cu2ZnSiSe2S2", "space_group": "C2", "property": "dielectric response", "method": {"name": "r²SCAN perturbation theory, at 0 K", "program": "dft", "known_error": "In our tests against measurements, in r²SCAN, electronic permittivities over 5, in transition metals' compounds, were typically 16% too high (12 crystals), and static ones under 20 in those compounds were 13% off (10, mostly measured at room temperature)."}, "notes": ["In our tests on crystals that have gaps under 1.5 eV and no Pb or Bi, the electronic permittivity was up to 40% off.", "Our six compounds of Cu had electronic permittivities 15 to 38% too high.", "The indices and the reflectance, at normal incidence, hold well below the gap and above the vibrations, and the polarisability is by Clausius and Mossotti's relation. A single permittivity is a mean over directions, and the single index and the reflectance follow from the mean electronic permittivity. The principal indices are listed lowest first, and the birefringence is their spread.", "Tensors have x along a and y in the plane of a and b, and a Born tensor is that of the atom at its site's listed position, with a row for each direction of the field.", "The listed frequencies are harmonic, at Γ and transverse, with each degenerate set given once. Stability away from Γ wasn't calculated.", "The static permittivity is for a cell that keeps its shape, so it leaves out any part from a piezoelectric strain.", "The remaining notes are on the crystal's structure and ground state.", "r²SCAN puts Cu's and Ag's filled d levels too high, so such a compound's gap is typically 0.6 to 1.1 eV too narrow, and can close."], "caution": "Some of these results are doubtful; see the notes after them.", "structure": {"cell": {"a": 12.006, "b": 5.363, "c": 5.373, "beta": 116.04}, "sites": [["Cu", "4c", 0.2502, 0, 0.2811], ["Zn", "2a", 0, 0.4911, 0], ["Si", "2b", 0, 0.0148, 0.5], ["Se", "4c", 0.1277, 0.7682, 0.8631], ["S", "4c", 0.1204, 0.2381, 0.3859]], "relaxed_in": "r²SCAN", "starting_structure": "a calculated one from the Open Quantum Materials Database"}, "values": {"static_permittivity": 9.85, "electronic_permittivity": 7.48, "ionic_permittivity": 2.37, "refractive_index": 2.73, "principal_refractive_indices": [2.702, 2.704, 2.795], "birefringence": 0.093, "reflectance_below_the_gap": 0.216, "electronic_polarisability_Å3_per_formula_unit": 25.4, "static_permittivity_tensor": [[9.35, 0, -0.3], [0, 10.2, 0], [-0.3, 0, 10.0]], "electronic_permittivity_tensor": [[7.64, 0, 0.24], [0, 7.31, 0], [0.24, 0, 7.48]], "born_charges_e": [{"site": "Cu", "mean": 0.73, "tensor": [[0.67, 0.26, 0.01], [0.07, 0.72, 0.15], [0, -0.01, 0.79]]}, {"site": "Zn", "mean": 2.18, "tensor": [[1.8, 0, -0.29], [0, 2.46, 0], [-0.39, 0, 2.28]]}, {"site": "Si", "mean": 2.85, "tensor": [[2.88, 0, -0.06], [0, 2.82, 0], [0.03, 0, 2.83]]}, {"site": "Se", "mean": -1.51, "tensor": [[-1.26, -0.16, -0.05], [-0.17, -1.55, 0.63], [-0.01, 0.68, -1.74]]}, {"site": "S", "mean": -1.72, "tensor": [[-1.76, -0.55, 0.22], [-0.55, -1.81, 0.63], [0.2, 0.55, -1.61]]}], "infrared_active_frequencies_cm-1": [73, 74, 86, 107, 110, 115, 154, 173, 184, 198, 198, 202, 230, 277, 280, 297, 301, 310, 403, 437, 479], "permittivity_that_each_adds": [0.06, 0.1, 0.06, 0.01, 0.0, 0.03, 0.19, 0.31, 0.31, 0.15, 0.1, 0.0, 0.04, 0.06, 0.03, 0.07, 0.01, 0.07, 0.28, 0.25, 0.24], "other_optical_frequencies_cm-1": [], "highest_polar_longitudinal_frequency_cm-1": 502}, "ground_state": {"method": "r²SCAN", "program": "dft", "energy_above_hull_meV_per_atom": 10, "magnetic_order": "none"}, "notes_on_the_results": {"notes": ["The k-mesh may be coarse for the vibrations. It wasn't refined further, since a small error in their forces would change the static permittivity by under 4%.", "The least direct gap is only 1.24 eV in r²SCAN, whose gaps are usually too narrow, so the electronic permittivity and the figures that grow with it may be too large. In our tests r²SCAN's ε∞ was 7% above measurement in GaAs, but 29% in Cu₂O, whose band edge has d states.", "Of the 2.37 that the ions add to the mean permittivity, 0.31 comes from the vibration at 184 cm⁻¹ (kinetic energy 41% Se, 34% Cu and 18% Zn), 0.31 from that at 173 cm⁻¹ (35% Se, 31% Cu and 27% Zn) and 0.28 from that at 403 cm⁻¹ (82% Si and 12% Se). The lowest vibration that adds 0.1 or more is at 154 cm⁻¹ (57% Cu and 34% Se), and adds 0.19. The polar vibrations' mean frequency, weighted by what each adds and taken over inverse squares, is 182 cm⁻¹. That leaves out those under 74 cm⁻¹, which together add only 0.06.", "The lowest optical vibration's kinetic energy is 39% Cu, 29% Zn and 26% Se, and the highest one's 62% Si and 37% S."]}, "run_times": {"this_property": ["r²SCAN DFPT Γ-point phonons, permittivity and Born charges with their ground state (8 atoms, 128 k-points, further k-points of its own for the field's response): 6 s on one H100 GPU."]}}